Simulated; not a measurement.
{"series": "Ions by the loss of Cl from MF4Cl, in the gas", "what_changes": "the central atom, M", "about": "These values are gathered from the members' own records, and the series may have further members that aren't given here. A pair of members is compared in the methods that have both. The methods disagree on it if two put it in opposite orders, each by more than any stated margin, and it's otherwise too close to tell if one is within that margin. Signs are counted likewise. A percentage is null where the mean size is within the margin. Agreement between methods doesn't show that they're right.", "quantities": [{"quantity": "the threshold at 0 K of dissociative attachment, with the electron on what is lost, in eV", "methods_and_checks": ["A threshold is the least energy that an electron has to bring for the parts at rest, with no barrier or resonance calculated, and a negative one means that the step gives out energy. Single points in PySCF, in a triple-zeta basis with diffuse functions (quadruple zeta for CCSD(T)), on ωB97X-D3(BJ) structures, with a shared spin–orbit shift and, unless the value is vertical, zero-point energy. A member may never have been made. Each ion has the lowest form that any start reached. Other isomers weren't searched for, and may lie lower. Thresholds of attachment aren't checked against measurements."], "members": [{"member": "e⁻ + NbF4Cl → NbF4 + Cl⁻", "ωB97M-V": -0.06, "PBE0-D3(BJ)": 0.07, "r²SCAN-D4": 0.29, "B2GP-PLYP-D3(BJ)": 0.13, "CCSD(T)": 0.09}, {"member": "e⁻ + TaF4Cl → TaF4 + Cl⁻", "ωB97M-V": 0.66, "PBE0-D3(BJ)": 0.73, "r²SCAN-D4": 0.82, "B2GP-PLYP-D3(BJ)": 0.8, "CCSD(T)": 0.73}, {"member": "e⁻ + MoF4Cl → MoF4 + Cl⁻", "ωB97M-V": -1.02, "PBE0-D3(BJ)": -0.87, "r²SCAN-D4": -0.56, "B2GP-PLYP-D3(BJ)": -0.83, "CCSD(T)": -0.88}, {"member": "e⁻ + WF4Cl → WF4 + Cl⁻", "ωB97M-V": -0.42, "PBE0-D3(BJ)": -0.13, "r²SCAN-D4": -0.08, "B2GP-PLYP-D3(BJ)": -0.25, "CCSD(T)": -0.4}, {"member": "e⁻ + SF4Cl → SF4 + Cl⁻", "ωB97M-V": -3.42, "PBE0-D3(BJ)": -3.1, "r²SCAN-D4": -2.98, "B2GP-PLYP-D3(BJ)": -3.36, "CCSD(T)": -3.41}], "agreement": {"margin": 0.05, "all methods": {"on_each_member's_sign": {"agree": 4, "disagree": 1}, "on_each_pair's_order": {"agree": 10, "disagree": 0}}, "PBE0-D3(BJ) against ωB97M-V": {"on_each_member's_sign": {"agree": 4, "disagree": 1}, "on_each_pair's_order": {"agree": 10, "disagree": 0}, "mean_difference": 0.192, "mean_absolute_difference_as_percent_of_the_mean_size": 17.2, "mean_absolute_difference_in_changes_between_members_as_percent_of_their_mean_size": 7.2}, "r²SCAN-D4 against ωB97M-V": {"on_each_member's_sign": {"agree": 4, "disagree": 1}, "on_each_pair's_order": {"agree": 10, "disagree": 0}, "mean_difference": 0.35, "mean_absolute_difference_as_percent_of_the_mean_size": 31.4, "mean_absolute_difference_in_changes_between_members_as_percent_of_their_mean_size": 7.7}, "B2GP-PLYP-D3(BJ) against ωB97M-V": {"on_each_member's_sign": {"agree": 4, "disagree": 1}, "on_each_pair's_order": {"agree": 10, "disagree": 0}, "mean_difference": 0.15, "mean_absolute_difference_as_percent_of_the_mean_size": 13.4, "mean_absolute_difference_in_changes_between_members_as_percent_of_their_mean_size": 3.4}, "CCSD(T) against ωB97M-V": {"on_each_member's_sign": {"agree": 4, "disagree": 1}, "on_each_pair's_order": {"agree": 10, "disagree": 0}, "mean_difference": 0.078, "mean_absolute_difference_as_percent_of_the_mean_size": 7.0, "mean_absolute_difference_in_changes_between_members_as_percent_of_their_mean_size": 4.4}}}, {"quantity": "the threshold at 0 K of dissociative ionisation, in eV", "methods_and_checks": ["A threshold is the least energy that an electron has to bring for the parts at rest, with no barrier or resonance calculated, and a negative one means that the step gives out energy. Single points in PySCF, in a triple-zeta basis with diffuse functions (quadruple zeta for CCSD(T)), on ωB97X-D3(BJ) structures, with a shared spin–orbit shift and, unless the value is vertical, zero-point energy. A member may never have been made. Each ion has the lowest form that any start reached. Other isomers weren't searched for, and may lie lower. The check that follows covers only the members that are marked as within it. On 16 measured thresholds of dissociative ionisation (of halomethanes, three hydrides and three carbonyls), ωB97M-V is off by a mean of 0.25 eV (2.1%), which passes the limit of 3% that was set beforehand, as do its trends."], "members": [{"member": "e⁻ + NbF4Cl → NbF4⁺ + Cl + 2 e⁻", "ωB97M-V": 11.78, "PBE0-D3(BJ)": 11.78, "r²SCAN-D4": 11.86, "B2GP-PLYP-D3(BJ)": 11.8, "CCSD(T)": 11.81}, {"member": "e⁻ + MoF4Cl → MoF4⁺ + Cl + 2 e⁻", "ωB97M-V": 12.12, "PBE0-D3(BJ)": 12.13, "r²SCAN-D4": 12.2, "B2GP-PLYP-D3(BJ)": 12.14, "CCSD(T)": 12.17}, {"member": "e⁻ + WF4Cl → WF4⁺ + Cl + 2 e⁻", "ωB97M-V": 12.23, "PBE0-D3(BJ)": 12.2, "r²SCAN-D4": 12.19, "B2GP-PLYP-D3(BJ)": 12.22, "CCSD(T)": 12.22}, {"member": "e⁻ + SF4Cl → SF4⁺ + Cl + 2 e⁻", "ωB97M-V": 11.9, "PBE0-D3(BJ)": 11.97, "r²SCAN-D4": 12.03, "B2GP-PLYP-D3(BJ)": 11.86, "CCSD(T)": 11.89}], "agreement": {"margin": 0.05, "all methods": {"on_each_member's_sign": {"agree": 4, "disagree": 0}, "on_each_pair's_order": {"agree": 5, "disagree": 0, "too_close_to_tell": 1}}, "PBE0-D3(BJ) against ωB97M-V": {"on_each_member's_sign": {"agree": 4, "disagree": 0}, "on_each_pair's_order": {"agree": 6, "disagree": 0}, "mean_difference": 0.0125, "mean_absolute_difference_as_percent_of_the_mean_size": 0.2, "mean_absolute_difference_in_changes_between_members_as_percent_of_their_mean_size": 19.7}, "r²SCAN-D4 against ωB97M-V": {"on_each_member's_sign": {"agree": 4, "disagree": 0}, "on_each_pair's_order": {"agree": 5, "disagree": 0, "too_close_to_tell": 1}, "mean_difference": 0.0625, "mean_absolute_difference_as_percent_of_the_mean_size": 0.7, "mean_absolute_difference_in_changes_between_members_as_percent_of_their_mean_size": 32.5}, "B2GP-PLYP-D3(BJ) against ωB97M-V": {"on_each_member's_sign": {"agree": 4, "disagree": 0}, "on_each_pair's_order": {"agree": 6, "disagree": 0}, "mean_difference": -0.0025, "mean_absolute_difference_as_percent_of_the_mean_size": 0.2, "mean_absolute_difference_in_changes_between_members_as_percent_of_their_mean_size": 13.4}, "CCSD(T) against ωB97M-V": {"on_each_member's_sign": {"agree": 4, "disagree": 0}, "on_each_pair's_order": {"agree": 5, "disagree": 0, "too_close_to_tell": 1}, "mean_difference": 0.015, "mean_absolute_difference_as_percent_of_the_mean_size": 0.2, "mean_absolute_difference_in_changes_between_members_as_percent_of_their_mean_size": 14.0}}}, {"quantity": "the threshold at 0 K of dissociative attachment, with the electron on what remains, in eV", "methods_and_checks": ["A threshold is the least energy that an electron has to bring for the parts at rest, with no barrier or resonance calculated, and a negative one means that the step gives out energy. Single points in PySCF, in a triple-zeta basis with diffuse functions (quadruple zeta for CCSD(T)), on ωB97X-D3(BJ) structures, with a shared spin–orbit shift and, unless the value is vertical, zero-point energy. A member may never have been made. Each ion has the lowest form that any start reached. Other isomers weren't searched for, and may lie lower. Thresholds of attachment aren't checked against measurements."], "members": [{"member": "e⁻ + NbF4Cl → NbF4⁻ + Cl", "ωB97M-V": 1.87, "PBE0-D3(BJ)": 2.22, "r²SCAN-D4": 2.54, "B2GP-PLYP-D3(BJ)": 2.05, "CCSD(T)": 1.88}, {"member": "e⁻ + MoF4Cl → MoF4⁻ + Cl", "note": "CCSD(T) is unsure, since its triples move it by 0.68 eV for this value.", "ωB97M-V": 0.11, "PBE0-D3(BJ)": 0.33, "r²SCAN-D4": 0.78, "B2GP-PLYP-D3(BJ)": 0.28, "CCSD(T)": 0.11}, {"member": "e⁻ + WF4Cl → WF4⁻ + Cl", "ωB97M-V": 1.13, "PBE0-D3(BJ)": 1.4, "r²SCAN-D4": 1.58, "B2GP-PLYP-D3(BJ)": 1.27, "CCSD(T)": 1.07}, {"member": "e⁻ + SF4Cl → SF4⁻ + Cl", "ωB97M-V": -1.33, "PBE0-D3(BJ)": -1.25, "r²SCAN-D4": -1.24, "B2GP-PLYP-D3(BJ)": -1.52, "CCSD(T)": -1.35}], "agreement": {"margin": 0.05, "all methods": {"on_each_member's_sign": {"agree": 4, "disagree": 0}, "on_each_pair's_order": {"agree": 6, "disagree": 0}}, "PBE0-D3(BJ) against ωB97M-V": {"on_each_member's_sign": {"agree": 4, "disagree": 0}, "on_each_pair's_order": {"agree": 6, "disagree": 0}, "mean_difference": 0.23, "mean_absolute_difference_as_percent_of_the_mean_size": 20.7, "mean_absolute_difference_in_changes_between_members_as_percent_of_their_mean_size": 8.1}, "r²SCAN-D4 against ωB97M-V": {"on_each_member's_sign": {"agree": 4, "disagree": 0}, "on_each_pair's_order": {"agree": 6, "disagree": 0}, "mean_difference": 0.47, "mean_absolute_difference_as_percent_of_the_mean_size": 42.3, "mean_absolute_difference_in_changes_between_members_as_percent_of_their_mean_size": 18.5}, "B2GP-PLYP-D3(BJ) against ωB97M-V": {"on_each_member's_sign": {"agree": 4, "disagree": 0}, "on_each_pair's_order": {"agree": 6, "disagree": 0}, "mean_difference": 0.075, "mean_absolute_difference_as_percent_of_the_mean_size": 15.3, "mean_absolute_difference_in_changes_between_members_as_percent_of_their_mean_size": 10.7}, "CCSD(T) against ωB97M-V": {"on_each_member's_sign": {"agree": 4, "disagree": 0}, "on_each_pair's_order": {"agree": 6, "disagree": 0}, "mean_difference": -0.0175, "mean_absolute_difference_as_percent_of_the_mean_size": 2.0, "mean_absolute_difference_in_changes_between_members_as_percent_of_their_mean_size": 2.2}}}]}